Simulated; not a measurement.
{"formula": "MgInGa3", "space_group": "P2_1/c", "property": "relaxed structure and formation energy", "method": {"name": "r²SCAN", "program": "dft", "known_error": "On alloys and other crystals with few anions or none in our tests, it missed measured formation enthalpies by 0.05 eV per atom and volumes by 1.5% on average. Its competing phases and elements may have used any of our builds. Put on one zero, their energies agreed within 0.13 meV per atom in nine of ten, but about one magnetic run in fifty ended in another state."}, "notes": ["The hull is built from a list of measured and predicted phases of these elements, in the same method. Most of those were relaxed by a learned potential and then loosely by DFT, which in a few left the potential's cell as it was.", "The states at the Fermi level are averaged over about 0.1 eV.", "A label such as Ga1 counts that element's sites, in the structure's order.", "The formation energy is relative to hcp Mg, tetragonal In and α-Ga.", "Our list of phases has no other structure of this formula, so none was compared."], "caution": "Some of these results are doubtful; see the notes after them.", "structure": {"cell": {"a": 9.514, "b": 5.438, "c": 8.12, "beta": 99.16}, "sites": [["Mg", "4e", 0.1427, 0.2481, 0.0271], ["In", "4e", 0.4221, 0.0239, 0.8223], ["Ga", "4e", 0.0519, 0.5945, 0.2585], ["Ga", "4e", 0.2055, 0.7483, 0.0379], ["Ga", "4e", 0.3114, 0.5131, 0.8091]], "relaxed_in": "r²SCAN", "before_relaxation": {"source": "a calculated one from the Alexandria database", "space_group": "P2_1/c", "cell": {"a": 8.641, "b": 5.808, "c": 8.562, "beta": 105.63}, "sites": [["Mg", "4e", 0.1813, 0.2301, 0.0468], ["In", "4e", 0.409, 0.0112, 0.8258], ["Ga", "4e", 0.008, 0.5205, 0.2461], ["Ga", "4e", 0.1851, 0.7425, 0.0489], ["Ga", "4e", 0.3538, 0.5162, 0.8619]]}}, "values": {"formation_energy_eV_per_atom": -0.023, "energy_above_hull_meV_per_atom": 73, "cohesive_energy_eV_per_atom": 2.55, "band_gap_eV": 0.0, "states_at_fermi_level_per_eV_per_atom": 0.31, "unenhanced_sommerfeld_coefficient_mJ_per_K2_per_mol_of_atoms": 0.73, "density_g_per_cm3": 5.58, "volume_Å3_per_atom": 20.74, "magnetic_order": "none", "dimensions_of_bonding": 3, "is_polar": false, "nearest_neighbours_Å": {"Ga–Ga": 2.59, "Mg–Ga": 2.78, "In–Ga": 2.86}, "neighbours": {"Mg": "9 Ga at 2.78 to 3.27 Å and 2 In at 3.51 and 3.57 Å", "In": "6 Ga at 2.86 to 3.54 Å, 3 In (1 at 3.04 and 2 at 3.39 Å) and 2 Mg at 3.51 and 3.57 Å", "Ga1": "4 Ga (1 at 2.62, 1 at 2.64 and 2 at 2.89 Å) and 4 Mg (2 at 2.86 and 2 at 2.89 Å)", "Ga2": "4 Ga (1 at 2.59, 2 at 2.62 and 1 at 2.64 Å), 3 Mg (2 at 2.78 and 1 at 3.27 Å) and 2 In at 3.20 and 3.27 Å", "Ga3": "2 Ga at 2.59 and 2.62 Å, 3 In (1 at 2.86, 1 at 2.90 and 1 at 2.97 Å) and 2 Mg at 2.94 and 2.95 Å"}, "shortest_distances_of_other_pairs_Å": {"Mg–Mg": 3.8}, "lowest_mixture_of_other_formulas": [{"formula": "Mg2Ga5", "space_group": "I4/mmm", "share_of_atoms": 0.7, "formation_energy_eV_per_atom": -0.137, "structure_is_from": "the Materials Project"}, {"formula": "In", "share_of_atoms": 0.2}, {"formula": "Ga", "share_of_atoms": 0.1}], "energy_above_that_mixture_meV_per_atom": 73}, "notes_on_the_results": {"notes": ["DFT reaches this structure both by itself and after a learned potential has taken the relaxation's first steps. No distortion of lower symmetry was looked for, except any that an order of spins or orbitals brings, so the crystal may be unstable against one.", "The crystal's relaxation moved far from the starting structure.", "No moments survive from a start with parallel spins."]}, "run_times": {"relaxation_and_ground_state": ["The learned potential PET-MAD, first guess at the structure, which DFT may not use (20 atoms): 13 s on 4 vCPUs (AMD EPYC).", "r²SCAN single point, 2 runs (20 atoms, 24 k-points, spin-polarised): 38 to 44 s each on 4 vCPUs (Intel Xeon).", "r²SCAN single point, 3 runs (20 atoms): from 10 s (80 k-points, light settings) to 21 s (80 k-points, spin-polarised, light settings) on 16 vCPUs (Intel Xeon), summing to 52 s.", "r²SCAN relaxation, 5 runs (20 atoms): from 18 s (36 k-points, 5 steps) to 66 s (210 k-points, 5 steps) on 16 vCPUs (Intel Xeon), summing to 3.4 min.", "r²SCAN single point with band energies (20 atoms, 120 k-points, bands at 164 k-points): 39 s on 16 vCPUs (Intel Xeon).", "Together these used 86 vCPU-minutes."]}}